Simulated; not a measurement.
{"formula": "BaFe4Ti2O11", "space_group": "C2/c", "property": "refractive index and optical absorption", "method": {"name": "r²SCAN+U by independent particles, moved to HSE06's gap, without excitons, local fields, phonons or spin–orbit coupling", "program": "dft", "known_error": "We have no test on magnets, and in our tests on 54 other crystals with direct gaps over 1.2 eV, it missed the refractive index measured below the gap by 3% on average."}, "notes": ["In a magnet one shift for all transitions is crude, and those within an ion's own shell, which colour many such crystals, are missing.", "The onsets share the error of HSE06's gap. In our tests on 44 magnetic insulators of 3d metals, HSE06 missed the measured gap, mostly an edge of absorption, by 0.7 eV on average, and was usually too wide.", "The remaining notes are on the crystal's structure and ground state.", "In our tests on oxides, the gap in r²SCAN with a U missed measured ones by 0.5 eV on average, and was about as often too wide as too narrow.", "r²SCAN+U can choose the wrong magnetic order, or give one to a crystal that really has none."], "values": {"refractive_index_at_long_wavelengths": 2.29, "electronic_permittivity": 5.24, "refractive_index_at_589_nm": 2.41, "refractive_index_at_589_nm_by_polarisation": {"nearly perpendicular to the ab plane": 2.28, "along b": 2.46, "at 7° from a": 2.47}, "birefringence_at_long_wavelengths": 0.163, "birefringence_at_589_nm": 0.186, "abbe_number": 14, "onset_of_direct_absorption_at_1_per_μm_eV": 3.26, "onset_above_band_gap_eV": 0.3, "onset_of_direct_absorption_at_10_per_μm_eV": 3.53, "direct_absorption_at_589_nm_per_μm": 0, "efficiency_of_an_ideal_solar_cell_0.5_μm_thick_by_direct_absorption_percent": 2.7}, "structure": {"cell": {"a": 5.91, "b": 10.23, "c": 13.242, "beta": 90.33}, "sites": [["Ba", "4e", 0, 0.8341, 0.25], ["Fe", "4a", 0, 0, 0], ["Fe", "4c", 0.25, 0.25, 0], ["Fe", "8f", 0.0055, 0.4987, 0.1401], ["Ti", "4d", 0.25, 0.25, 0.5], ["Ti", "4e", 0, 0.1674, 0.25], ["O", "4e", 0, 0.3467, 0.25], ["O", "8f", 0.0081, 0.1698, 0.4117], ["O", "8f", 0.0064, 0.3257, 0.5798], ["O", "8f", 0.2332, 0.4221, 0.7513], ["O", "8f", 0.241, 0.086, 0.9205], ["O", "8f", 0.2422, 0.0897, 0.5795]], "relaxed_in": "r²SCAN+U (U = 2.5 eV on Fe and 1.4 eV on Ti)", "starting_structure": "a calculated one from the Materials Project"}, "ground_state": {"method": "r²SCAN+U", "program": "dft", "energy_above_hull_meV_per_atom": 34, "magnetic_order": "ferrimagnetic"}, "notes_on_the_results": {"notes": ["Every transition is moved up by 0.95 eV, which makes the least direct gap 3.04 eV, as in HSE06. The band gap in HSE06 is 2.96 eV, and without a phonon or the flip of a spin nothing is absorbed between the two.", "The transition across r²SCAN+U's least direct gap, at Γ, is forbidden or nearly so: its Kane energy 2|p|²/m is under 0.01 eV. The first transition at that point whose mean Kane energy is 1 eV or more lies 1.04 eV higher.", "Some polarisation reaches 1 per μm at 3.10 eV, and at 3.37 eV all of them do, a spread of 0.26 eV. The first polarisation lies along b and the last at 15° from c, 90° apart. In between, the strongest absorption falls back to 1.0 per μm, at 3.19 eV.", "Up to 10 eV, the mean ε₂, smoothed by 0.1 eV, has peaks of 5.8 at 4.7 eV, 5.5 at 5.7 eV and 5.4 at 7.1 eV.", "Sunlight (AM1.5G) offers 2.1 mA/cm² above the band gap of 2.96 eV, of which a film 500 nm thick on a mirror, with no reflection at its front, absorbs 1.1 by direct transitions. With only the radiative loss of a perfect absorber with that gap, a film's efficiency would be 2.7%.", "The remaining notes are on the crystal's structure and ground state.", "Its opposed Fe moments are equal, as in an antiferromagnet, and it counts as ferrimagnetic only because no symmetry relates their sites."]}, "run_times": {"this_property": ["HSE06 single point with band energies (36 atoms, 24 k-points, bands at 3 k-points, spin-polarised): 54 s on 32 vCPUs (AMD EPYC).", "r²SCAN+U single point with independent-particle optics (36 atoms, 120 k-points, 60-point k-mesh for the optics, 327 bands, k·p interpolation between the k-points, spin-polarised): 99 s on 16 vCPUs (AMD EPYC).", "r²SCAN+U single point with independent-particle optics (36 atoms, 120 k-points, 1 k-point for the optics, 119 empty bands, spin-polarised): 2.3 min on 16 vCPUs (Intel Xeon).", "Together these used 93 vCPU-minutes."]}}